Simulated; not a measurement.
{"title": "the first reaction of H₂O₂ near the Si–Si back bond of (*Si)₂Si(OH)₂, on Si(100)-(2×1), with one H on each dimer atom (after 1 H₂O)", "sort": "an etchant's first reaction at a bond", "process": "chemical etching, by neutral molecules or atoms in a vacuum, with no ions, light or solvent", "equation": "the surface + H₂O₂(g) → H₂O (near the surface, with no covalent bond to it) + O (on its neighbour Si48 and the site's own Si49), with the surface's Si48–Si49 (the named bond) parted", "notation": "A star marks an atom that is bound to the rest of the solid, a dot a dangling bond, and (g) one molecule or atom in the gas.", "surface": "Si(100)-(2×1), with one H on each dimer atom. On the reacting Si atom, OH took the place of H. The surface had already been through (*Si)₂(*SiH)Si(OH) + H₂O(g) → (*Si)₂Si(OH)₂ + *SiH₂. Each earlier step gave the lowest such product that a search found, whatever its barrier.", "molecules": ["H₂O₂, hydrogen peroxide"], "method": {"slab": "The slab was cut from the bulk crystal, with 7 atomic layers and an H-capped back. The lowest 2 layers and their H are held. For this record DFT relaxed all but the 32 held atoms of the slab's 84 (Si₅₆H₂₆O₂), in a periodic cell of 10.87 by 10.87 Å at 90° (1.18 nm²) that is 27.5 Å high.", "dft": "Plane-wave PAW DFT, with a cutoff of 540 eV (around which the plane waves fade out), a 2×2 mesh of k-points shifted from Γ by 0.5 and 0.5 of a step, Gaussian smearing of 0.01 eV and a dipole correction. Each gas is one molecule in a box, at the same cutoff. Structures were converged on r²SCAN+rVV10's own forces, to 0.03 eV/Å unless a doubt says otherwise, by our optimiser, in which a learned potential only chooses the next point. Each energy is then a single point with a search for lower electronic states, magnetic ones included. The values in HSE06-D3(BJ), rev-vdW-DF2 and RPBE are such single points on r²SCAN+rVV10's structures, and not those methods' own minima or saddles. RPBE has no dispersion term, so can put a state that dispersion binds, as it does a large adsorbed molecule, far too high.", "search": "Paths were searched with the potential PET-MAD (PET-MAD-S 1.6, learned from r²SCAN without spin), with D3(BJ) added. From 5 choices of reacting atoms it relaxed 144 poses with the bonds half made, tried to climb from 22 of them to saddles, and drove the bonds from 10 other starts, and found 18 paths, repeats included. The choices were of these sorts: end on; side on. 6 of the lowest paths were then tried in DFT. The record gives one that runs downhill from the gas if there is one, and otherwise the lowest, preferring those without side reactions. Each saddle has a negative curvature in DFT, and was followed down on both sides. A lower path, or another reaction altogether, may exist. Any barrier between the gas and the path's start wasn't searched for in DFT. Beside those counts, a second search from 40 new starts, with another learned potential, offered DFT no further path. Paths that begin after some other reaction were refused.", "clusters": "A value “on a cluster” is the slab's in HSE06-D3(BJ), plus the named method's less HSE06-D3(BJ)'s on H16O4Si6, which is cut from each structure around the reacting atoms, with H on its 11 cut bonds. A gas is its own cluster. Those runs are the DFT code's, all-electron and scalar-relativistic, with the functionals in x2c-TZVPPall with added diffuse functions, and with no counterpoise correction. CCSD(T) is on restricted Hartree–Fock orbitals, with a frozen core and frozen natural orbitals, in x2c-TZVPPall, and MP2 adds the step to x2c-QZVPPall with diffuse functions, without extrapolating. Whatever the cluster leaves out, such as most of a molecule's binding by dispersion, stays the hybrid's. As a test of the cut, the change from r²SCAN+rVV10 to HSE06-D3(BJ) in the barrier differs by 0.01 eV between cluster and slab, or 1% of that value.", "zero_point_terms": "They are harmonic, from the vibrations of 11 atoms at and around the reacting bonds, with all the others held.", "warnings": "The optimiser's points go through the program's interface for dynamics, which can warn of a trajectory's energy whenever the search jumps to an unrelated structure. A real change of electronic state at a given structure shows against its single point, and is then listed as a doubt."}, "known_errors": ["Where 17 saddles from the same search were set against experiments, mostly for small molecules on silicon and metals, r²SCAN+rVV10's energy from the gas was off by 0.38 eV on average (70% of their mean size), and too low in 16. Against seven measured activation energies of eliminations from silanes, halodisilanes and germanes in the gas, r²SCAN+rVV10 with zero-point terms was off by 0.18 eV on average (8%), and missed our mark on the changes between like reactions (0.28 eV off, or about 100% of their mean size). On those molecules ωB97M-V (7%) and CCSD(T) (5%) met our marks. The highest step of one atom's removal didn't predict the measured activation energies of eight whole etches of Si and SiO₂, and missed our mark. Three of those, all by halogens or their atoms, had a stage for which no path to a stable product was found, and the other five were off by 0.8 eV on average (about 80%).", "In a random 44 steps with a whole barrier, a harder search from another seed moved that by a mean 0.04 eV (3%), and lowered no highest saddle by over 0.05 eV, but in two it found only a barrier 0.3 or 0.5 eV (5 or 48%) higher. Of eight with a partial or stray path, it lowered one by 1.05 eV (75% of those barriers' mean). Of 11 with no barrier, it gave a saddle in one. ", "Energies are electronic ones, extrapolated to no smearing, with no zero-point, thermal or entropy terms and no spin–orbit coupling. They hold for this slab and coverage, and the slab's size wasn't varied for this case.", "A surface that earlier steps prepared may not be in its lowest form. ", "Only this bond was searched, so the etchant may react more easily at another. "], "doubts": ["This is the flat monohydride, whereas a wafer that was last cleaned in HF is rougher and richer in H.", "Some of these results are doubtful; see the notes after them."], "reacting_bonds": {"mechanism_searched": "A search for the cleavage of just this bond found no path from the whole etchant and surface. So this one asked only for one O–O bond's parting beside it, and the equation tells what followed.", "how_the_search_began": "end on", "bonds_to_break": ["O85–O86"], "pairs_that_the_search_drew_together": ["Si49–O85"]}, "outcome": "One saddle was found on the path.", "values": [{"quantity": "barrier", "definition": "The energy of the saddle less that of the path's start.", "eV": {"r²SCAN+rVV10": 0.68, "CCSD(T) on a cluster": 1.05, "HSE06-D3(BJ)": 1.05, "rev-vdW-DF2": 0.62, "RPBE": 0.8, "ωB97M-V on a cluster": 1.19}, "agreement": "The slab's 3 methods with dispersion span 0.43 eV, or 63% of r²SCAN+rVV10's value.", "zero_point_term_to_add_eV": {"r²SCAN+rVV10": -0.05}}, {"quantity": "saddle's energy from the gas", "definition": "The energy of the saddle less that of the reactants apart. It's negative where the saddle lies below the gas's level.", "eV": {"r²SCAN+rVV10": 0.08, "CCSD(T) on a cluster": 0.5, "HSE06-D3(BJ)": 0.49, "rev-vdW-DF2": 0.06, "RPBE": 0.63, "ωB97M-V on a cluster": 0.64}, "agreement": "The slab's 3 methods with dispersion agree on the sign, and span 0.43 eV. RPBE, without dispersion, has the same sign as r²SCAN+rVV10.", "zero_point_term_to_add_eV": {"r²SCAN+rVV10": 0.04}}, {"quantity": "reverse barrier", "definition": "The energy of the saddle less that of the path's end.", "eV": {"r²SCAN+rVV10": 5.88, "CCSD(T) on a cluster": 6.41, "HSE06-D3(BJ)": 6.11, "rev-vdW-DF2": 5.47, "RPBE": 5.36, "ωB97M-V on a cluster": 6.54}, "agreement": "The slab's 3 methods with dispersion span 0.64 eV, or 11% of r²SCAN+rVV10's value.", "zero_point_term_to_add_eV": {"r²SCAN+rVV10": -0.03}}, {"quantity": "adsorption energy", "definition": "The energy of the path's start less that of the reactants apart. It's negative where the gas binds, before it reacts. Only places near the reacting sites were searched.", "eV": {"r²SCAN+rVV10": -0.6, "CCSD(T) on a cluster": -0.54, "HSE06-D3(BJ)": -0.56, "rev-vdW-DF2": -0.56, "RPBE": -0.17, "ωB97M-V on a cluster": -0.55}, "agreement": "The slab's 3 methods with dispersion agree on the sign, and span 0.04 eV, or 7% of r²SCAN+rVV10's value. RPBE, without dispersion, has the same sign as r²SCAN+rVV10.", "zero_point_term_to_add_eV": {"r²SCAN+rVV10": 0.09}}, {"quantity": "reaction energy", "definition": "The energy of the path's end less that of the reactants apart. It's negative where the step releases energy. The product is the minimum in which this path ends, and may not be the lowest.", "eV": {"r²SCAN+rVV10": -5.8, "CCSD(T) on a cluster": -5.91, "HSE06-D3(BJ)": -5.62, "rev-vdW-DF2": -5.41, "RPBE": -4.73, "ωB97M-V on a cluster": -5.9}, "agreement": "The slab's 3 methods with dispersion agree on the sign, and span 0.39 eV, or 7% of r²SCAN+rVV10's value. RPBE, without dispersion, has the same sign as r²SCAN+rVV10.", "zero_point_term_to_add_eV": {"r²SCAN+rVV10": 0.07}}], "rate_constants": {"about": "log₁₀ of rates in s⁻¹ over one saddle at one site, by harmonic transition-state theory. Each takes its method's energies, and r²SCAN+rVV10's quantum vibrations of the atoms that the zero-point terms cover, with those under 50 cm⁻¹ raised to that. The spread is that of the methods with dispersion. It isn't the whole error, since tunnelling, other paths, anharmonic motion and the other atoms' entropy are left out. None is given where a barrier is too low for the theory, or from a molecule that the method binds by under 3kT. They haven't been checked against measurements, and aren't rates of growth or etching.", "tables": [{"of": "From the gas over the saddle. It's for a free site and an ideal gas at 1 Torr, and holds while adsorbed molecules mostly desorb again. None is given where they would mostly fill the site.", "rates": [{"celsius": 25, "log10_per_second": {"r²SCAN+rVV10": -0.9, "CCSD(T) on a cluster": -8.0, "HSE06-D3(BJ)": -7.8, "rev-vdW-DF2": -0.5, "RPBE": -10.1, "ωB97M-V on a cluster": -10.3}, "spread_in_decades": 9.8}, {"celsius": 250, "log10_per_second": {"r²SCAN+rVV10": 0.0, "CCSD(T) on a cluster": -4.1, "HSE06-D3(BJ)": -3.9, "rev-vdW-DF2": 0.2, "RPBE": -5.3, "ωB97M-V on a cluster": -5.4}, "spread_in_decades": 5.6}, {"celsius": 600, "log10_per_second": {"r²SCAN+rVV10": 0.6, "CCSD(T) on a cluster": -1.8, "HSE06-D3(BJ)": -1.7, "rev-vdW-DF2": 0.8, "RPBE": -2.5, "ωB97M-V on a cluster": -2.6}, "spread_in_decades": 3.4}]}, {"of": "From the path's start over the saddle. The molecule can desorb instead, so this doesn't rank gases by how readily they react.", "rates": [{"celsius": 25, "log10_per_second": {"r²SCAN+rVV10": 1.4, "CCSD(T) on a cluster": -4.8, "HSE06-D3(BJ)": -4.9, "rev-vdW-DF2": 2.4, "RPBE": -0.7, "ωB97M-V on a cluster": -7.2}, "spread_in_decades": 9.6}, {"celsius": 250, "log10_per_second": {"r²SCAN+rVV10": 6.0, "CCSD(T) on a cluster": 2.5, "HSE06-D3(BJ)": 2.5, "rev-vdW-DF2": 6.6, "RPBE": null, "ωB97M-V on a cluster": 1.2}, "spread_in_decades": 5.4}, {"celsius": 600, "log10_per_second": {"r²SCAN+rVV10": 8.6, "CCSD(T) on a cluster": 6.5, "HSE06-D3(BJ)": 6.5, "rev-vdW-DF2": 9.0, "RPBE": null, "ωB97M-V on a cluster": 5.7}, "spread_in_decades": 3.3}]}, {"of": "Backwards from the path's end over the saddle.", "rates": [{"celsius": 25, "log10_per_second": {"r²SCAN+rVV10": -86.6, "CCSD(T) on a cluster": -95.5, "HSE06-D3(BJ)": -90.5, "rev-vdW-DF2": -79.6, "RPBE": -77.8, "ωB97M-V on a cluster": -97.7}, "spread_in_decades": 18.1}, {"celsius": 250, "log10_per_second": {"r²SCAN+rVV10": -44.1, "CCSD(T) on a cluster": -49.2, "HSE06-D3(BJ)": -46.3, "rev-vdW-DF2": -40.1, "RPBE": -39.1, "ωB97M-V on a cluster": -50.4}, "spread_in_decades": 10.3}, {"celsius": 600, "log10_per_second": {"r²SCAN+rVV10": -21.5, "CCSD(T) on a cluster": -24.5, "HSE06-D3(BJ)": -22.8, "rev-vdW-DF2": -19.1, "RPBE": -18.5, "ωB97M-V on a cluster": -25.3}, "spread_in_decades": 6.2}]}]}, "states": {"about": "All of these are r²SCAN+rVV10's, unless a key names another method. An atom's number is its place in the cell, and a bonded neighbour is any atom within about 1.3 times the sum of the covalent radii, which at a saddle can be a mere contact. Energies count from the surface before the step, with any arriving gas far away. An imaginary wavenumber is from DFT's curvature along a direction that the optimiser's model gave, so its size is a lower limit. Stiff vibrations are the harmonic ones above 1300 cm⁻¹, of the atoms around the reacting bonds alone. Bader's charges are left out where their basins were doubtful, and on a slab with covalent bonds between like atoms, where their signs can mislead. Löwdin's are on another scale, and are too positive by the electrons that their orbitals miss, as their mean shows. A slab's gap and edges are those of the whole thin slab at its k-points, surface states and underside included, so they aren't the material's own. Those points omit Γ, so they can overstate even the slab's gap, and serve only to compare states. Where a molecule has no bound empty level, its LUMO is a state of its box. The dipole is the whole cell's, and is positive where its positive end is on top.", "in_order": [{"state": "the surface before the step", "is": "a minimum", "stiff_vibrations_per_cm": [3698, 3829], "bonded_neighbours_Å": {"Si49": "O82 1.64, O80 1.65, Si41 2.36, Si48 2.36"}, "loewdin_charges_e": {"Si49": 1.12, "mean of all atoms": 0.04}, "gap_eV": {"r²SCAN+rVV10": 1.68, "HSE06-D3(BJ)": 2.12}, "band_edges_from_the_vacuum_eV": {"r²SCAN+rVV10": {"highest_filled": -5.11, "lowest_empty": -3.44}, "HSE06-D3(BJ)": {"highest_filled": -5.37, "lowest_empty": -3.26}}, "dipole_e_Å": 0.09}, {"state": "the arriving gas", "is": "a molecule of H₂O₂", "lengths_Å": {"O85–O86": 1.45}, "stiff_vibrations_per_cm": [1335, 1441, 3755, 3759], "bonded_neighbours_Å": {"O85": "H87 0.97, O86 1.45", "O86": "H88 0.97, O85 1.45"}, "loewdin_charges_e": {"O85": -0.36, "O86": -0.36, "mean of all atoms": 0.04}, "homo_lumo_gap_eV": {"r²SCAN+rVV10": 5.96, "HSE06-D3(BJ)": 7.36}}, {"state": "the path's start", "is": "a minimum", "energy_eV": -0.6, "lengths_Å": {"O85–O86": 1.45, "Si49–O85": 3.45}, "stiff_vibrations_per_cm": [1357, 1525, 3448, 3500, 3657, 3673], "bonded_neighbours_Å": {"Si49": "O80 1.64, O82 1.66, Si41 2.35, Si48 2.36", "O85": "H87 0.97, O86 1.45", "O86": "H88 0.98, O85 1.45"}, "loewdin_charges_e": {"Si49": 1.1, "O85": -0.34, "O86": -0.35, "mean of all atoms": 0.04}, "gap_eV": {"r²SCAN+rVV10": 1.69, "HSE06-D3(BJ)": 2.13}, "dipole_e_Å": -0.24}, {"state": "the saddle", "is": "a saddle", "energy_eV": 0.08, "lengths_Å": {"O85–O86": 1.64, "Si49–O85": 1.9}, "imaginary_wavenumber_per_cm": 363, "stiff_vibrations_per_cm": [3523, 3677, 3704, 3840], "bonded_neighbours_Å": {"Si49": "O80 1.66, O82 1.66, O85 1.90, Si41 2.42, Si48 2.51", "O85": "H87 0.98, Si49 1.90", "O86": "H88 0.97"}, "loewdin_charges_e": {"Si49": 1.19, "O85": -0.37, "O86": -0.43, "mean of all atoms": 0.04}, "gap_eV": {"r²SCAN+rVV10": 1.08, "HSE06-D3(BJ)": 1.62}, "dipole_e_Å": 0.1}, {"state": "the path's end", "is": "a minimum", "energy_eV": -5.8, "lengths_Å": {"O85–O86": 3.24, "Si49–O85": 1.63}, "stiff_vibrations_per_cm": [1633, 3450, 3723, 3807, 3861], "bonded_neighbours_Å": {"Si49": "O80 1.63, O85 1.63, O82 1.64, Si41 2.31", "O85": "Si49 1.63, Si48 1.65", "O86": "H88 0.96, H87 0.97"}, "loewdin_charges_e": {"Si49": 1.49, "O85": -0.8, "O86": -0.68, "mean of all atoms": 0.04}, "gap_eV": {"r²SCAN+rVV10": 1.87, "HSE06-D3(BJ)": 2.31}, "dipole_e_Å": 0.05, "other_bonds_since_the_reactants": "Si48–O85 and O86–H87 formed, and Si48–Si49 and O85–H87 parted"}]}, "structures": {"about": "Positions in Å of the reacting groups and the atoms that hold them, with the vacuum along +z. The minima and saddles are r²SCAN+rVV10's. The slab is periodic in its plane, so two bonded atoms may be printed a cell apart.", "the path's start": "Si41 4.14 6.76 13.73; Si48 1.40 4.03 13.73; Si49 2.62 5.56 15.06; O80 1.59 6.70 15.62; O82 3.21 4.86 16.44; O85 0.12 5.22 17.41; O86 1.10 4.69 18.32; H87 -0.27 4.41 17.05; H88 1.91 4.73 17.77", "the saddle": "Si41 4.10 6.69 13.72; Si48 1.39 4.08 13.78; Si49 2.57 5.68 15.30; O80 2.10 7.22 15.68; O82 3.47 4.97 16.51; O85 1.02 5.09 16.24; O86 0.84 5.59 17.80; H87 0.92 4.13 16.38; H88 1.76 5.42 18.06", "the path's end": "Si41 4.17 6.85 13.70; Si48 1.37 3.91 13.78; Si49 3.00 5.92 15.46; O80 1.90 7.02 15.93; O82 3.98 5.50 16.71; O85 2.28 4.54 15.01; O86 -0.08 5.47 17.03; H87 0.12 4.58 16.74; H88 -1.03 5.57 16.89"}, "notes_on_the_results": {"doubts": ["By the path's end, Si48–Si49 and O85–H87 parted too. The search didn't ask for that, and the energies include it."]}, "run_times": ["relaxations with the learned potential PET-MAD and D3(BJ), 2 runs (81 to 84 atoms): 64 to 135 s each on 8 vCPUs (AMD EPYC, Intel Xeon).", "r²SCAN+rVV10 relaxation, with the learned potential PET-MAD choosing the steps, 15 runs (81 to 88 atoms): 33 to 156 s each on 16 vCPUs (AMD EPYC, Intel Xeon).", "r²SCAN+rVV10 single point, with a search for lower electronic states, 18 runs (81 to 88 atoms): 48 to 220 s each on 16 vCPUs (AMD EPYC, AMD EPYC 9755, Intel Xeon).", "search for the lowest product with the learned potential PET-MAD and D3(BJ), 2 runs (84 to 88 atoms): 176 to 374 s each on 16 vCPUs (AMD EPYC).", "r²SCAN+rVV10 relaxation of a molecule in the DFT code, with the learned potential PET-MAD choosing the steps, 2 runs (3 to 4 atoms): 9 to 34 s each on 8 vCPUs (AMD EPYC, Intel Xeon).", "r²SCAN+rVV10 single point of a molecule in the DFT code, with a search for lower electronic states, 2 runs (3 to 4 atoms): 13 to 22 s each on 8 vCPUs (AMD EPYC).", "search for the step's paths with the learned potential PET-MAD and D3(BJ), 2 runs (88 atoms): 2,238 to 4,051 s each on 16 vCPUs (AMD EPYC, Intel Xeon).", "starts for a second search with the learned potential PET-MAD and D3(BJ), 2 runs (88 atoms): 258 to 277 s each on 8 vCPUs (AMD EPYC).", "searches for saddles and their ends with a learned potential, and not DFT, 2 runs (88 atoms): 108 to 289 s each on one shared H100.", "rev-vdW-DF2 single point of a molecule in the DFT code, with a search for lower electronic states (4 atoms): 14 s on 8 vCPUs (AMD EPYC).", "RPBE single point of a molecule in the DFT code, with a search for lower electronic states (4 atoms): 11 s on 8 vCPUs (AMD EPYC).", "HSE06-D3(BJ) single point of a molecule in the DFT code, with a search for lower electronic states (4 atoms): 21 s on 8 vCPUs (AMD EPYC).", "ωB97M-V single point of a molecule in the DFT code, with a search for lower electronic states (4 atoms): 61 s on 8 vCPUs (AMD EPYC).", "rev-vdW-DF2 single point, with a search for lower electronic states, 3 runs (84 to 88 atoms): 32 to 203 s each on 16 vCPUs (AMD EPYC, Intel Xeon).", "RPBE single point, with a search for lower electronic states, 3 runs (84 to 88 atoms): 32 to 125 s each on 16 vCPUs (AMD EPYC, Intel Xeon).", "HSE06-D3(BJ) single point, with a search for lower electronic states, 3 runs (84 to 88 atoms): 615 to 1,183 s each on 16 vCPUs (AMD EPYC 9755, Intel Xeon).", "ωB97M-V single point, with a search for lower electronic states, 2 runs (84 to 88 atoms): 2,288 to 2,514 s each on 16 vCPUs (Intel Xeon).", "r²SCAN+rVV10 force constants by finite differences in the DFT code, 6 runs (84 to 88 atoms): 491 to 3,463 s each on 16 vCPUs (Intel Xeon, Intel Xeon 6975P-C).", "r²SCAN+rVV10 force constants by finite differences in the DFT code (4 atoms): 80 s on 8 vCPUs (AMD EPYC).", "r²SCAN+rVV10 search for saddles and their ends in the DFT code, with the learned potential PET-MAD choosing the steps (88 atoms): 1,308 s on 16 vCPUs (AMD EPYC).", "rev-vdW-DF2 single points on 3 structures in the DFT code, with a search for lower electronic states (88 atoms): 270 s on 16 vCPUs (AMD EPYC).", "RPBE single points on 3 structures in the DFT code, with a search for lower electronic states (88 atoms): 122 s on 16 vCPUs (AMD EPYC).", "HSE06-D3(BJ) single points on 3 structures in the DFT code, with a search for lower electronic states (88 atoms): 3,022 s on 16 vCPUs (Intel Xeon).", "single points of a molecule or a capped cluster in HSE06-D3(BJ), ωB97M-V, r²SCAN+rVV10, in a triple-zeta basis, in the DFT code, 5 runs (4 to 26 atoms): 7 to 65 s each on 8 vCPUs (AMD EPYC, AMD EPYC 9755, Intel Xeon).", "CCSD(T) of a molecule or a capped cluster in a triple-zeta basis, with MP2 in a quadruple-zeta one, in the DFT code (22 atoms): 108 s on 16 vCPUs (AMD EPYC).", "CCSD(T) of a molecule or a capped cluster in a triple-zeta basis, with MP2 in a quadruple-zeta one, in the DFT code (4 atoms): 7 s on 8 vCPUs (AMD EPYC).", "CCSD(T) of a molecule or a capped cluster in a triple-zeta basis, with MP2 in a quadruple-zeta one, in the DFT code, 3 runs (26 atoms): 176 to 423 s each on 32 vCPUs (Intel Xeon).", "search for open lines to the bond with the learned potential PET-MAD and D3(BJ) (88 atoms): 779 s on 16 vCPUs (AMD EPYC).", "search for an intact product with the learned potential PET-MAD and D3(BJ) (88 atoms): 669 s on 16 vCPUs (AMD EPYC)."]}